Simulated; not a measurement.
{"formula": "GeSeBr2", "space_group": "Pnna", "property": "relaxed structure and formation energy", "method": {"name": "r²SCAN+rVV10", "program": "dft", "known_error": "On crystals of molecules or chains in our tests, it missed measured formation enthalpies by 0.07 eV per atom and volumes by 3% on average. Its competing phases and elements may have used any of our builds. Put on one zero, their energies agreed within 0.13 meV per atom in nine of ten, but about one magnetic run in fifty ended in another state."}, "notes": ["The hull is built from a list of measured and predicted phases of these elements, in the same method. Most of those were relaxed by a learned potential and then loosely by DFT, which in a few left the potential's cell as it was.", "Our list of phases has no other structure of this formula, so none was compared.", "The gap of a halide in r²SCAN+rVV10 is typically 25 to 35% too narrow, by our tests."], "structure": {"cell": {"a": 5.826, "b": 5.433, "c": 15.861}, "sites": [["Ge", "4c", 0.25, 0, 0.1736], ["Se", "4d", -0.0069, 0.25, 0.25], ["Br", "8e", 0.0101, 0.7281, 0.4111]], "relaxed_in": "r²SCAN+rVV10", "before_relaxation": {"source": "a calculated one from the Alexandria database", "space_group": "Pnna", "cell": {"a": 6.827, "b": 5.852, "c": 17.362}, "sites": [["Ge", "4c", 0.25, 0, 0.1821], ["Se", "4d", 0.0354, 0.25, 0.25], ["Br", "8e", 0.0261, 0.6925, 0.3953]]}}, "values": {"formation_energy_eV_per_atom": -0.519, "energy_above_hull_meV_per_atom": 12, "cohesive_energy_eV_per_atom": 2.95, "band_gap_eV": 2.25, "gap_is_direct": false, "least_direct_gap_eV": 2.29, "density_g_per_cm3": 4.12, "volume_Å3_per_atom": 31.38, "magnetic_order": "none", "dimensions_of_bonding": 1, "is_polar": false, "nearest_neighbours_Å": {"Ge–Br": 2.3, "Ge–Se": 2.36}, "neighbours": {"Ge": "2 Br at 2.30 Å and 2 Se at 2.36 Å [GeBr₂Se₂ tetrahedron, angles 103 to 118°]", "Se": "2 Ge at 2.36 Å (101° apart)", "Br": "1 Ge at 2.30 Å"}, "shortest_distances_of_other_pairs_Å": {"Ge–Ge": 3.64}, "lowest_mixture_of_other_formulas": [{"formula": "GeBr4", "space_group": "Pa-3", "share_of_atoms": 0.625, "formation_energy_eV_per_atom": -0.67, "structure_is_from": "the Materials Project"}, {"formula": "GeSe2", "space_group": "I-42d", "share_of_atoms": 0.375, "formation_energy_eV_per_atom": -0.301, "structure_is_from": "the Materials Project"}], "energy_above_that_mixture_meV_per_atom": 12}, "notes_on_the_results": {"notes": ["DFT reaches this structure both by itself and after a learned potential has taken the relaxation's first steps. No distortion of lower symmetry was looked for, except any that an order of spins or orbitals brings, so the crystal may be unstable against one.", "Through its 2 Se and 2 Br, Ge shares corners with 2 Ge (Ge–Se–Ge 101°).", "The strongest bonds, judged by their lengths, form chains, and the shortest contact between those is Br–Br at 3.76 Å.", "The formation energy is relative to diamond Ge, trigonal Se and solid Br₂.", "No moments survive from a start with parallel spins.", "The band gap is indirect, from the zone-boundary point k = (0.5, 0.5, 0.5) to Γ. The least direct gap lies at the zone-boundary point k = (0.5, 0.5, 0.5). Here k is in the reciprocal axes of the conventional cell."]}, "run_times": {"relaxation_and_ground_state": ["The learned potential PET-MAD, first guess at the structure, which DFT may not use (16 atoms): 12 s on 4 vCPUs (AMD EPYC).", "r²SCAN+rVV10 single point, 2 runs (16 atoms, spin-polarised): 17 s (18 k-points) and 18 s (12 k-points) on 4 vCPUs (AMD EPYC).", "r²SCAN+rVV10 relaxation, 3 runs (16 atoms): from 10 s (12 k-points, 8 steps) to 14 s (18 k-points, 9 steps) on 16 vCPUs (AMD EPYC), summing to 34 s.", "r²SCAN+rVV10 relaxation (16 atoms, 12 k-points, 5 steps): 17 s on 4 vCPUs (AMD EPYC).", "r²SCAN+rVV10 single point with band energies, 2 runs (16 atoms, 18 k-points): 9 s (bands at 26 k-points) and 11 s (bands at 47 k-points) on 16 vCPUs (AMD EPYC).", "Together these used 19 vCPU-minutes."]}}